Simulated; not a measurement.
{"series": "The I1 stacking fault on (0 0 0 1) in wurtzite GaN, by normal strain", "what_changes": "the normal strain", "about": "These values are gathered from the members' own records, and the series may have further members that aren't given here. A pair of members is compared in the methods that have both. The methods disagree on it if two put it in opposite orders, each by more than any stated margin, and it's otherwise too close to tell if one is within that margin. Signs are counted likewise. A percentage is null where the mean size is within the margin. Agreement between methods doesn't show that they're right.", "quantities": [{"quantity": "the fault's energy, in mJ/m²", "methods_and_checks": [{"for": ["−3% of normal strain", "+3% of normal strain"], "about": "r²SCAN relaxed a member in the DFT code, with plane waves and PAW, and any other functional is a single point on that structure, scaled to its own volume but for HSE06 and TASK. The strain lies along the normal, with the plane's lattice held. Every functional's energy is at r²SCAN's constant normal stress, and counts the work done against that, which is most of the strain's effect, so their agreement on it says little. Against measured intrinsic, I2 and single Shockley faults in 20 semiconductors, the median error was 10% (6 mJ/m²) in r²SCAN, 11% in HSE06, 18% in PBEsol and 29% in LDA. r²SCAN missed by a factor of 1.7 to 4.6 in ZnO, where it was low, and in GaN, InN, BeO, ZnS and ZnSe, where it was high. Other stackings' energies weren't checked. The effect of strain or of carriers hasn't been checked against measurements."}, {"for": ["none"], "about": "r²SCAN relaxed a member in the DFT code, with plane waves and PAW, and any other functional is a single point on that structure, scaled to its own volume but for HSE06 and TASK. Against measured intrinsic, I2 and single Shockley faults in 20 semiconductors, the median error was 10% (6 mJ/m²) in r²SCAN, 11% in HSE06, 18% in PBEsol and 29% in LDA. r²SCAN missed by a factor of 1.7 to 4.6 in ZnO, where it was low, and in GaN, InN, BeO, ZnS and ZnSe, where it was high. Other stackings' energies weren't checked."}], "members": [{"member": "−3% of normal strain", "r2SCAN": 32.4, "HSE06": 45.0, "PBEsol": 26.8, "LDA": 23.5}, {"member": "none", "r2SCAN": 25.1, "HSE06": 34.5, "PBEsol": 20.4, "LDA": 18.8}, {"member": "+3% of normal strain", "r2SCAN": 21.0, "HSE06": 28.0, "PBEsol": 16.9, "LDA": 16.4}], "agreement": {"margin": 2.0, "all methods": {"on_each_member's_sign": {"agree": 3, "disagree": 0}, "on_each_pair's_order": {"agree": 3, "disagree": 0}}, "HSE06 against r2SCAN": {"on_each_member's_sign": {"agree": 3, "disagree": 0}, "on_each_pair's_order": {"agree": 3, "disagree": 0}, "mean_difference": 9.67, "mean_absolute_difference_as_percent_of_the_mean_size": 36.9, "mean_absolute_difference_in_changes_between_members_as_percent_of_their_mean_size": 49.1}, "PBEsol against r2SCAN": {"on_each_member's_sign": {"agree": 3, "disagree": 0}, "on_each_pair's_order": {"agree": 3, "disagree": 0}, "mean_difference": -4.8, "mean_absolute_difference_as_percent_of_the_mean_size": 18.3, "mean_absolute_difference_in_changes_between_members_as_percent_of_their_mean_size": 13.2}, "LDA against r2SCAN": {"on_each_member's_sign": {"agree": 3, "disagree": 0}, "on_each_pair's_order": {"agree": 3, "disagree": 0}, "mean_difference": -6.6, "mean_absolute_difference_as_percent_of_the_mean_size": 25.2, "mean_absolute_difference_in_changes_between_members_as_percent_of_their_mean_size": 37.7}}}, {"quantity": "the narrowing of the gap in the repeated cell, in eV", "methods_and_checks": [{"for": ["−3% of normal strain", "+3% of normal strain"], "about": "Repeating the fault confines an edge that it doesn't bind, which lessens a narrowing or makes it negative. A lone fault has no such part. r²SCAN relaxed a member in the DFT code, with plane waves and PAW, and any other functional is a single point on that structure, scaled to its own volume but for HSE06 and TASK. Against 12 measured falls of an exciton's energy at stacking faults, HSE06's narrowing had a median error of 23% (0.03 eV). It was within 15% for six of seven faults in 4H-SiC and 78% too large for the (4,1) fault, and 31 to 52% too small in GaN, ZnO and GaAs. Other boundaries' levels weren't checked. Cells half as long again moved five narrowings by 0.02 eV (14%) on average, and more than doubled 3C-SiC's, which is polar. The effect of strain or of carriers hasn't been checked against measurements."}, {"for": ["none"], "about": "Repeating the fault confines an edge that it doesn't bind, which lessens a narrowing or makes it negative. A lone fault has no such part. r²SCAN relaxed a member in the DFT code, with plane waves and PAW, and any other functional is a single point on that structure, scaled to its own volume but for HSE06 and TASK. Against 12 measured falls of an exciton's energy at stacking faults, HSE06's narrowing had a median error of 23% (0.03 eV). It was within 15% for six of seven faults in 4H-SiC and 78% too large for the (4,1) fault, and 31 to 52% too small in GaN, ZnO and GaAs. Other boundaries' levels weren't checked. Cells half as long again moved five narrowings by 0.02 eV (14%) on average, and more than doubled 3C-SiC's, which is polar."}], "members": [{"member": "−3% of normal strain", "HSE06": 0.03, "r2SCAN": 0.027, "TASK": 0.035}, {"member": "none", "HSE06": 0.028, "r2SCAN": 0.026, "TASK": 0.033}, {"member": "+3% of normal strain", "HSE06": 0.018, "r2SCAN": 0.017, "TASK": 0.022}], "agreement": {"margin": 0.01, "all methods": {"on_each_member's_sign": {"agree": 3, "disagree": 0}, "on_each_pair's_order": {"agree": 0, "disagree": 0, "too_close_to_tell": 3}}, "r2SCAN against HSE06": {"on_each_member's_sign": {"agree": 3, "disagree": 0}, "on_each_pair's_order": {"agree": 0, "disagree": 0, "too_close_to_tell": 3}, "mean_difference": -0.002, "mean_absolute_difference_as_percent_of_the_mean_size": 7.9, "mean_absolute_difference_in_changes_between_members_as_percent_of_their_mean_size": null}, "TASK against HSE06": {"on_each_member's_sign": {"agree": 3, "disagree": 0}, "on_each_pair's_order": {"agree": 1, "disagree": 0, "too_close_to_tell": 2}, "mean_difference": 0.00467, "mean_absolute_difference_as_percent_of_the_mean_size": 18.4, "mean_absolute_difference_in_changes_between_members_as_percent_of_their_mean_size": null}}}]}